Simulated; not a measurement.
{"formula": "TbPtSn", "space_group": "Pnma", "property": "optical response and colour of a metal", "method": {"name": "r²SCAN", "program": "our DFT code", "known_error": "In our tests on 21 metals, its reflectance near 633 nm missed the measured one by 4 percentage points in the median, but by 19 to 28 in copper, TiN and AuAl₂, and in an earlier test by 38 in VN."}, "notes": ["The spectrum is that of independent particles, without local fields or spin–orbit coupling. The free electrons' damping isn't calculated, but taken as 0.1 eV. The transitions between bands are smeared by 0.1 eV, and their lifetimes, which would smooth peaks and dips, are left out.", "A reflectance is a flat surface's at normal incidence, and the colour is that of its mirror reflection in daylight. They and ε are means over polarisations. The film is free-standing and has that mean ε, and the sunlight is AM1.5G. The sphere is far smaller than the wavelength, and a value for a range is a mean over photon energy.", "The 4f electrons of Tb are held in the core, so every transition from or to them is missing.", "The lowest plasmon is taken as the first energy at which ε₁ rises through zero with an ε₂ under 2, or under 5 if that zero is sharp. The strongest peak of energy loss can lie far higher. Over 8 eV ε₁ often grazes zero, so the plasmon can be many eV wide, and another zero could have counted. Its energy hasn't been tested against measurement.", "The remaining notes are on the crystal's structure and ground state.", "A real form can lie above another if it is made at high pressure or temperature. DFT can also misrank two forms, as r²SCAN puts rutile above anatase, and hcp Co above bcc.", "Tb is calculated as trivalent, with its 4f electrons held in the core, so their moment and levels are left out. Its PAW file is pslibrary's, regenerated with an added f projector that was set by agreement with VASP.", "The ground state's values with spin–orbit coupling are our DFT code's without it, plus the changes that VASP finds in r²SCAN, since our DFT code can't add it with our PAW files that hold 4f electrons in the core."], "values": {"unscreened_plasma_energy_of_free_electrons_eV": 3.8, "least_unscreened_plasma_energy_over_polarisations_eV": 3.07, "polarisation_of_plasmon_and_onset": "along b", "lowest_plasmon_eV": 14.17, "interband_onset_eV": null, "reflectance_percent": {"450 nm": 40, "550 nm": 43, "633 nm": 48, "650 nm": 48}, "permittivity_at_633_nm": {"ε1": 0.57, "ε2": 14}, "interband_ε2": {"0.5 eV": 34, "0.75 eV": 24, "1 eV": 23, "1.25 eV": 22, "1.5 eV": 17, "2 eV": 13, "3 eV": 11, "5 eV": 9.4}, "colour_CIELAB": {"L*": 72, "a*": 3, "b*": 4, "C*": 5}, "sunlight_absorbed_by_an_opaque_piece_percent": 49, "daylight_through_a_10_nm_film_percent": 36, "width_of_hyperbolic_range_eV": 0.0, "absorption_of_a_small_sphere_in_water_um2_per_um3": {"400 to 700 nm": 16, "700 to 1350 nm": 7.6}, "mean_interband_ε2_from_800_to_2500_nm": 23}, "structure": {"cell": {"a": 7.228, "b": 4.545, "c": 7.994}, "sites": [["Tb", "4c", 0.0111, 0.25, 0.1957], ["Pt", "4c", 0.2837, 0.25, 0.9097], ["Sn", "4c", 0.1773, 0.25, 0.5846]], "relaxed_in": "r²SCAN", "starting_structure": "a calculated one from the Materials Project"}, "ground_state": {"method": "r²SCAN", "program": "our DFT code", "energy_above_hull_meV_per_atom": 21, "magnetic_order_without_4f_moments": "none"}, "notes_on_the_results": {"notes": ["The free electrons' plasma energy is 3.80 eV (3.1 along a, 4.7 along b and 3.5 along c). The plasmon is given for light polarised along b, where the crystal conducts best. That polarisation's ε₁ first rises through zero at 1.64 eV, but with an ε₂ of 9.4 that is too damped to count as a plasmon. The lowest zero that is sharp, or has little loss, is the plasmon at 14.17 eV.", "For light polarised along b, the ε₂ of the transitions between bands is already over 1 at 0.3 eV, the lowest energy that is looked at, so no onset is given. A clear window, in which it stays under 1 just above the plasmon, is looked for only where the plasmon lies under 5 eV.", "At 633 nm, by axis, ε is −7.2 + 16i along a, 2.4 + 11i along b and 6.5 + 13i along c. Depending on the polarisation, it reflects 61% along a, 41% along b and 42% along c, a contrast of 20 points.", "The absorption of a small sphere of it in water has no strong, clear peak between 0.5 and 5 eV, but rises to 50 μm² per μm³ by 5 eV. The sphere's plasmon needs ε₁ near −3.5 and a small ε₂.", "From 1.51 eV to 2.46 eV, ε₁ is negative for one polarisation and positive for another, and that is the widest of several such stretches. But to count as hyperbolic it has to be larger in size than ε₂ in both, and no such range is 0.05 eV wide. Within that stretch it comes nearest at 2.04 eV, where ε is −6.4 + 13i along a, 2.2 + 11i along b and 7.0 + 13i along c.", "The remaining notes are on the crystal's structure and ground state.", "The crystal lies 21 meV per atom above another structure of this formula, one from the Materials Project in space group P-62m."]}, "run_times": {"this_property": ["Our DFT code, r²SCAN single point with independent-particle optics (12 atoms, 224 k-points, 112-point k-mesh for the optics, 203 bands, k·p interpolation between the k-points): 3.0 min on 4 vCPUs (AMD EPYC)."]}}